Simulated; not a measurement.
{"material": "amorphous SiO₂/largely crystalline HfO₂ with an oxide layer of 50% La and 50% Ta", "family": "dipole layers between amorphous silica and largely crystalline hafnia", "design": {"dopant": "La", "codopant": "Ta", "share": 50}, "added_cations_1e14_per_cm2": {"La": 3.63, "Ta": 3.63}, "method": "Learned potentials made this structure. NEP89 quenched the two films, and PET-MAD relaxed them, and then, with every mass set to 25 u, melted the middle of the stack at 5000 K, held it at 3200 K for 4.5 ps, cooled it to 1400 K in 9 ps and then to 100 K, and relaxed it. r²SCAN at 500 eV (PAW, Γ point, dipole correction) then relaxed it for up to 12 steps, towards 0.12 eV/Å. Atoms tagged 0 stayed where the potentials put them, and those tagged 2 moved as one body. The undoped stacks' and crystalline oxides' values were calculated beforehand in the DFT code, with the same PAW files. A threshold shift is the vacuum step of a blank, which is the same stack with a layer of HfO₂, less this stack's.", "check_against_measurements": "This method missed its check: for six elements, differences between mean shifts were 0.32 V off, where 0.25 was allowed and predicting no change gives 0.44. That supports a large change's direction, and not its size. The other quantities are unchecked.", "limits": "There is no silicon channel, gate metal or fixed charge, and the layer was put at the interface by hand. The potentials have no explicit long-range electrostatics. PET-MAD's energies favour large dipoles more than r²SCAN's do, so it probably exaggerates differences between layers. The slab's free faces can set its gap. The melt's height is fixed by an assumed volume for each oxide, which the added thickness mostly repeats.", "note": "This is one small glass. Its step scatters from glass to glass by 0.6 to 1.2 V, depending on the layer, so only the mean of many is a prediction. A state's shares are as the DFT code divides it among the atoms, and another division would give other shares.", "zero_of_the_shifts": "The blank only adds HfO₂ to HfO₂, which should shift nothing, yet its vacuum step lies 0.26 ± 0.05 V from that of the stack with no layer, for an unknown cause. So the zero of these shifts is unsure by about that much, and those from the blank were mostly more negative than the measured ones.", "threshold_shift_of_all_cells_V": {"mean": -0.384, "standard_error": 0.066, "cells": 128, "mean_from_the_stack_with_no_layer": -0.119}, "r2SCAN": {"vacuum_step_hafnia_less_silica_eV": -1.221, "slab_gap_eV": 3.982, "highest_filled_state_shares": {"O": 0.93, "Si": 0.0, "Hf": 0.03, "La": 0.03, "Ta": 0.01}, "lowest_empty_state_shares": {"O": 0.4, "Si": 0.0, "Hf": 0.46, "La": 0.02, "Ta": 0.12}, "threshold_shift_V": -0.423, "largest_force_left_eV_per_angstrom": 0.088, "dopants": {"La": {"effective_coordination_number": 5.66, "oxygen_bond_angstrom": 2.451, "share_of_its_oxygens_on_Si": 0.24, "share_of_its_oxygens_on_Hf": 0.52}, "Ta": {"effective_coordination_number": 4.57, "oxygen_bond_angstrom": 1.908, "share_of_its_oxygens_on_Si": 0.21, "share_of_its_oxygens_on_Hf": 0.47}}, "Si_O_Si_bridges": 45, "oxygens_on_one_Si": 6, "O_O_bonds": 0}, "structure_from_the_learned_potentials": {"cell_angstrom": [10.5, 10.5, 29.0], "elements": "O Si Si O O Si Si O O Si O O Si O O O O O Si O O O O O O O O O Si O O Si O O O Si Si O O O Si O O O Si O O Si O O Si Si Si O Si O O O O Si O O Si Si Si O Si Si O O O O O O Hf O Hf Hf O O O O Hf Hf O Hf O O O O O O Hf Hf O O Hf Hf O O Hf O O Hf Hf O O O O Hf Hf O O Hf O O Hf O O O O O Hf O O Hf O Hf O Hf O O O O Hf O O O Hf O O O O Hf La O O Ta O O Ta O O O O La O O Ta La O La O Ta O O O O", "tags": "011101000001011010001111010101010000000011110111101000111001010111011001112211222121221112221211221122122221111211211122121212111222221211221121111111111111111111111111", "positions_angstrom": [[0.079, 10.281, 7.431], [8.336, 3.338, 11.062], [6.85, 5.729, 10.629], [1.184, 3.375, 9.51], [1.404, 2.57, 7.227], [6.464, 3.325, 8.84], [5.028, 10.358, 6.795], [2.867, 2.865, 5.117], [10.083, 4.404, 7.451], [9.795, 4.608, 5.839], [2.537, 8.238, 8.199], [7.622, 2.664, 9.762], [1.362, 2.436, 5.606], [9.827, 7.298, 15.329], [2.716, 9.489, 12.534], [9.0, 10.304, 5.272], [7.833, 7.042, 10.438], [5.268, 10.115, 8.374], [1.043, 3.939, 8.027], [8.203, 4.44, 5.488], [8.863, 9.219, 9.24], [5.486, 6.257, 11.312], [3.592, 2.673, 11.478], [1.159, 8.497, 10.361], [4.459, 1.349, 6.492], [1.004, 7.782, 13.146], [0.972, 0.906, 5.215], [4.463, 8.226, 9.962], [0.024, 10.211, 5.793], [1.558, 4.438, 11.924], [4.045, 9.175, 6.262], [3.959, 1.778, 10.17], [6.815, 3.069, 7.271], [0.403, 8.743, 5.272], [2.076, 5.134, 7.632], [9.358, 0.05, 8.483], [3.682, 5.298, 7.854], [0.218, 3.483, 5.079], [10.279, 6.094, 5.389], [7.656, 1.917, 5.152], [4.142, 6.76, 10.573], [10.073, 5.956, 12.213], [9.7, 4.046, 10.618], [1.123, 1.871, 11.592], [0.621, 7.326, 6.012], [3.823, 5.626, 9.44], [2.564, 1.278, 9.462], [5.2, 9.639, 9.904], [6.655, 9.439, 10.521], [2.228, 7.192, 5.802], [1.895, 8.266, 11.87], [4.264, 2.882, 5.963], [7.805, 0.562, 6.017], [8.265, 0.832, 7.562], [2.155, 2.967, 12.301], [5.072, 2.576, 9.296], [6.52, 4.94, 9.206], [6.435, 10.212, 6.013], [4.238, 3.925, 7.22], [0.341, 5.134, 11.05], [4.31, 6.599, 7.1], [0.804, 6.083, 9.765], [3.308, 7.849, 6.81], [1.077, 1.783, 9.972], [1.162, 7.553, 8.978], [10.197, 1.036, 9.534], [7.058, 3.302, 5.7], [8.059, 8.658, 10.553], [2.919, 6.984, 11.581], [5.545, 3.432, 5.083], [0.199, 7.421, 7.597], [8.497, 2.121, 12.109], [8.158, 6.14, 17.42], [3.095, 5.669, 18.998], [4.275, 3.797, 22.396], [0.393, 3.8, 23.87], [8.464, 0.062, 18.374], [6.044, 8.791, 19.725], [5.69, 5.552, 21.913], [3.16, 5.547, 22.108], [2.834, 0.296, 23.918], [5.062, 1.163, 15.715], [6.938, 2.046, 23.496], [3.149, 7.843, 18.59], [8.412, 5.547, 22.108], [6.939, 9.045, 23.496], [2.043, 0.216, 15.641], [9.83, 0.158, 20.16], [4.598, 0.388, 10.757], [8.084, 7.295, 23.92], [5.644, 3.8, 23.868], [5.687, 2.05, 21.91], [8.606, 5.668, 19.364], [1.69, 9.044, 23.497], [9.721, 4.036, 20.325], [1.76, 9.328, 18.112], [1.689, 5.546, 23.498], [4.276, 7.297, 22.397], [5.53, 1.978, 18.791], [9.582, 7.276, 20.293], [1.689, 2.046, 23.496], [0.393, 0.3, 23.869], [8.595, 2.095, 18.968], [9.526, 3.797, 22.396], [9.525, 7.298, 22.396], [0.392, 7.301, 23.872], [0.438, 2.05, 21.912], [1.837, 3.474, 19.913], [4.251, 0.302, 20.36], [1.301, 5.422, 20.003], [5.248, 5.334, 19.444], [3.162, 9.046, 22.108], [4.514, 7.388, 20.157], [5.823, 9.776, 16.384], [8.084, 0.295, 23.918], [9.642, 8.679, 18.001], [5.759, 2.601, 16.894], [4.455, 3.72, 20.36], [2.834, 7.294, 23.92], [3.161, 2.048, 22.107], [7.228, 8.915, 18.003], [8.411, 9.047, 22.108], [3.495, 1.98, 19.62], [2.835, 3.796, 23.921], [1.74, 7.519, 20.059], [9.525, 0.298, 22.395], [1.692, 0.951, 19.427], [6.916, 2.211, 20.112], [7.109, 0.11, 19.982], [4.274, 0.297, 22.395], [5.642, 0.301, 23.869], [0.44, 5.551, 21.913], [8.411, 2.048, 22.106], [5.642, 7.3, 23.871], [0.324, 8.876, 19.705], [0.439, 9.05, 21.912], [1.778, 5.823, 14.846], [10.188, 0.552, 17.318], [6.94, 5.546, 23.497], [5.69, 9.05, 21.913], [6.416, 0.371, 13.249], [7.061, 4.248, 19.665], [8.085, 3.796, 23.92], [0.14, 2.288, 19.564], [2.456, 4.655, 16.9], [8.719, 9.292, 11.906], [3.195, 1.993, 17.59], [8.166, 0.403, 12.875], [4.756, 9.087, 18.094], [9.925, 4.432, 14.65], [0.109, 6.027, 14.071], [0.722, 2.712, 17.55], [2.506, 2.63, 13.807], [7.236, 0.81, 16.967], [4.469, 9.179, 15.063], [2.346, 8.363, 15.085], [4.918, 4.43, 17.587], [7.302, 3.425, 16.15], [8.554, 7.766, 16.681], [3.978, 0.654, 13.661], [2.971, 7.003, 16.85], [9.246, 2.517, 15.875], [0.144, 5.547, 18.461], [1.613, 0.781, 17.34], [6.864, 6.848, 19.643], [9.042, 0.588, 14.43], [7.26, 8.528, 15.567], [7.416, 4.57, 11.61]]}, "structure_after_r2SCAN": {"cell_angstrom": [10.5, 10.5, 29.0], "elements": "O Si Si O O Si Si O O Si O O Si O O O O O Si O O O O O O O O O Si O O Si O O O Si Si O O O Si O O O Si O O Si O O Si Si Si O Si O O O O Si O O Si Si Si O Si Si O O O O O O Hf O Hf Hf O O O O Hf Hf O Hf O O O O O O Hf Hf O O Hf Hf O O Hf O O Hf Hf O O O O Hf Hf O O Hf O O Hf O O O O O Hf O O Hf O Hf O Hf O O O O Hf O O O Hf O O O O Hf La O O Ta O O Ta O O O O La O O Ta La O La O Ta O O O O", "tags": "011101000001011010001111010101010000000011110111101000111001010111011001112211222121221112221211221122122221111211211122121212111222221211221121111111111111111111111111", "positions_angstrom": [[0.079, 10.281, 7.431], [8.312, 3.324, 11.058], [6.815, 5.716, 10.632], [1.182, 3.38, 9.509], [1.404, 2.57, 7.227], [6.447, 3.318, 8.836], [5.028, 10.358, 6.795], [2.867, 2.865, 5.117], [10.083, 4.404, 7.451], [9.795, 4.608, 5.839], [2.537, 8.238, 8.199], [7.578, 2.638, 9.774], [1.362, 2.436, 5.606], [9.867, 7.364, 15.106], [2.66, 9.579, 12.36], [9.0, 10.304, 5.272], [7.753, 7.047, 10.389], [5.268, 10.115, 8.374], [1.043, 3.939, 8.027], [8.203, 4.44, 5.488], [8.845, 9.201, 9.193], [5.445, 6.222, 11.326], [3.551, 2.738, 11.417], [1.083, 8.544, 10.263], [4.459, 1.349, 6.492], [0.929, 7.873, 12.968], [0.972, 0.906, 5.215], [4.532, 8.238, 9.961], [0.024, 10.211, 5.793], [1.486, 4.533, 11.876], [4.045, 9.175, 6.262], [3.929, 1.804, 10.139], [6.815, 3.069, 7.271], [0.403, 8.743, 5.272], [2.076, 5.134, 7.632], [9.358, 0.05, 8.483], [3.682, 5.298, 7.854], [0.218, 3.483, 5.079], [10.279, 6.094, 5.389], [7.656, 1.917, 5.152], [4.144, 6.782, 10.555], [9.961, 6.05, 12.035], [9.657, 4.036, 10.553], [1.111, 1.943, 11.613], [0.621, 7.326, 6.012], [3.821, 5.64, 9.431], [2.53, 1.264, 9.476], [5.228, 9.671, 9.909], [6.693, 9.517, 10.522], [2.228, 7.192, 5.802], [1.855, 8.344, 11.733], [4.264, 2.882, 5.963], [7.805, 0.562, 6.017], [8.265, 0.832, 7.562], [2.133, 3.087, 12.27], [5.038, 2.58, 9.253], [6.499, 4.926, 9.205], [6.435, 10.212, 6.013], [4.238, 3.925, 7.22], [0.268, 5.167, 10.958], [4.31, 6.599, 7.1], [0.798, 6.091, 9.699], [3.308, 7.849, 6.81], [1.056, 1.796, 9.994], [1.152, 7.561, 8.942], [10.186, 1.031, 9.553], [7.058, 3.302, 5.7], [8.055, 8.646, 10.518], [2.875, 7.051, 11.484], [5.545, 3.432, 5.083], [0.199, 7.421, 7.597], [8.493, 2.117, 12.111], [8.139, 6.234, 17.114], [3.145, 5.782, 18.648], [4.316, 3.926, 22.026], [0.434, 3.928, 23.501], [8.487, 0.175, 18.036], [6.065, 8.934, 19.375], [5.731, 5.681, 21.544], [3.202, 5.676, 21.738], [2.876, 0.424, 23.549], [5.041, 1.249, 15.447], [6.979, 2.175, 23.127], [3.203, 7.949, 18.235], [8.453, 5.676, 21.739], [6.98, 9.174, 23.127], [2.053, 0.38, 15.28], [9.855, 0.291, 19.813], [4.61, 0.436, 10.738], [8.125, 7.424, 23.55], [5.685, 3.929, 23.499], [5.728, 2.178, 21.541], [8.634, 5.799, 19.042], [1.731, 9.173, 23.128], [9.76, 4.146, 19.96], [1.825, 9.43, 17.689], [1.73, 5.674, 23.129], [4.317, 7.426, 22.028], [5.586, 2.11, 18.458], [9.62, 7.42, 19.936], [1.73, 2.175, 23.127], [0.434, 0.428, 23.5], [8.625, 2.228, 18.585], [9.567, 3.926, 22.027], [9.566, 7.427, 22.027], [0.434, 7.43, 23.503], [0.48, 2.179, 21.543], [1.874, 3.577, 19.547], [4.296, 0.414, 19.991], [1.348, 5.538, 19.633], [5.28, 5.457, 19.084], [3.203, 9.175, 21.739], [4.539, 7.527, 19.815], [5.857, 9.869, 16.012], [8.126, 0.424, 23.549], [9.659, 8.794, 17.663], [5.809, 2.7, 16.545], [4.497, 3.846, 19.998], [2.875, 7.422, 23.551], [3.202, 2.177, 21.738], [7.256, 9.036, 17.644], [8.452, 9.176, 21.739], [3.539, 2.107, 19.273], [2.876, 3.925, 23.552], [1.762, 7.644, 19.674], [9.566, 0.426, 22.026], [1.735, 1.038, 19.079], [6.971, 2.347, 19.764], [7.149, 0.236, 19.636], [4.315, 0.426, 22.026], [5.684, 0.43, 23.499], [0.481, 5.68, 21.544], [8.452, 2.177, 21.737], [5.684, 7.429, 23.502], [0.375, 9.015, 19.326], [0.48, 9.179, 21.543], [1.816, 5.932, 14.571], [10.241, 0.679, 17.068], [6.981, 5.674, 23.128], [5.731, 9.179, 21.544], [6.479, 0.303, 13.283], [7.099, 4.378, 19.318], [8.126, 3.924, 23.551], [0.172, 2.395, 19.192], [2.537, 4.714, 16.504], [8.766, 9.22, 11.855], [3.236, 2.114, 17.262], [8.207, 0.34, 12.81], [4.796, 9.203, 17.74], [9.99, 4.484, 14.44], [0.117, 6.099, 13.86], [0.782, 2.826, 17.181], [2.537, 2.843, 13.774], [7.269, 0.936, 16.622], [4.419, 9.281, 14.796], [2.262, 8.488, 14.882], [4.972, 4.528, 17.246], [7.293, 3.518, 15.696], [8.528, 7.861, 16.381], [3.957, 0.747, 13.467], [3.082, 7.096, 16.51], [9.253, 2.582, 15.58], [0.179, 5.677, 18.112], [1.664, 0.912, 17.0], [6.889, 6.986, 19.302], [9.149, 0.483, 14.321], [7.246, 8.562, 15.216], [7.396, 4.558, 11.609]]}, "run_times": ["melt and quench of 2 cells with the learned potential PET-MAD, 64 runs (168 atoms): 2,310 to 6,753 s each on 4 vCPUs (AMD EPYC, Intel Xeon).", "r²SCAN relaxation, 128 runs (168 atoms): 128 to 709 s each on 16 vCPUs (AMD EPYC, Intel Xeon).", "HSE06 single point, 4 runs (168 atoms): 451 to 754 s each on 16 vCPUs (AMD EPYC)."]}